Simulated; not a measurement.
{"material": "amorphous Ge₈In₅Se₈₇", "nominal_atomic_percent": {"Ge": 8.0, "In": 5.0, "Se": 87.0}, "how_its_cells_were_made": "A learned potential (a NEP) cooled 6 melts of about 100 atoms (starting temperature 1200 K) at 0.7 K/ps, under 0.3 GPa, and another, PET-MAD, annealed them. VASP, in r²SCAN+rVV10 without spin, then relaxed each glass's atoms and volume at 0 K. The melts were cooled under a load, which was chosen to bring six trial glasses near their measured densities. So fast a quench leaves more disorder than a real glass has, and the composition may really crystallise or unmix.", "cell": "Number 1 of 6. One cell's values scatter about the glass's.", "atoms_in_the_cell": {"Ge": 8, "In": 4, "Se": 85}, "structure": {"method": "A learned potential's quench, last relaxed in r²SCAN+rVV10 by our DFT code.", "cubic_cell_side_angstrom": 14.336, "positions_angstrom": {"Ge": [[13.33, 11.83, 8.74], [12.8, 8.48, 10.65], [7.13, 11.54, 6.97], [0.89, 6.82, 4.42], [4.68, 12.87, 1.31], [9.56, 9.58, 11.42], [9.83, 3.76, 8.84], [11.53, 7.41, 3.54]], "In": [[10.49, 12.52, 7.54], [11.64, 8.31, 14.33], [0.25, 10.0, 2.74], [2.56, 9.74, 8.59]], "Se": [[3.64, 12.97, 13.48], [8.03, 2.95, 4.15], [1.84, 7.74, 10.06], [12.12, 6.31, 1.57], [14.16, 13.64, 1.45], [9.77, 1.82, 7.48], [8.99, 0.22, 13.33], [3.21, 8.84, 6.22], [8.19, 12.38, 1.94], [3.9, 1.77, 0.54], [0.13, 3.64, 5.91], [1.96, 8.01, 2.73], [6.26, 3.9, 7.19], [5.84, 7.55, 4.08], [1.82, 9.21, 13.53], [4.56, 11.3, 9.39], [2.3, 1.78, 2.28], [3.43, 2.85, 4.02], [9.99, 6.02, 4.74], [12.43, 2.57, 5.6], [9.01, 1.72, 2.37], [4.32, 3.28, 8.3], [1.51, 5.61, 0.76], [0.76, 10.98, 0.36], [6.97, 9.51, 4.38], [9.18, 12.37, 14.12], [13.54, 2.64, 9.7], [13.5, 7.58, 12.67], [6.95, 0.04, 12.08], [12.94, 0.3, 5.11], [5.08, 7.96, 11.16], [12.23, 13.91, 8.83], [0.38, 11.53, 4.84], [7.68, 0.83, 8.16], [8.23, 9.47, 6.49], [1.29, 12.02, 8.82], [6.36, 4.18, 3.0], [10.59, 7.95, 10.05], [13.01, 10.94, 11.12], [8.65, 4.12, 14.05], [1.62, 4.68, 11.68], [3.04, 0.36, 6.55], [0.52, 4.58, 3.74], [7.08, 1.59, 10.37], [4.81, 4.82, 13.51], [10.5, 3.05, 11.0], [4.33, 0.91, 8.45], [1.4, 3.65, 13.82], [9.17, 8.72, 13.57], [11.57, 5.18, 8.02], [3.6, 12.03, 3.28], [8.13, 12.29, 9.09], [13.81, 4.76, 10.9], [10.79, 11.64, 11.37], [9.8, 13.48, 5.23], [14.15, 7.88, 8.81], [12.02, 10.44, 7.4], [12.35, 0.12, 2.84], [4.82, 11.14, 12.59], [12.96, 0.94, 12.64], [7.4, 7.14, 8.18], [7.55, 10.22, 10.33], [5.19, 7.22, 8.89], [4.6, 1.04, 4.93], [6.22, 6.44, 12.55], [2.03, 1.06, 11.26], [1.65, 13.27, 3.91], [12.04, 10.32, 1.69], [10.35, 6.84, 6.9], [12.42, 13.62, 14.17], [2.25, 6.68, 6.36], [7.46, 13.11, 5.23], [4.82, 11.69, 7.06], [4.1, 9.38, 14.01], [5.75, 0.65, 1.5], [0.32, 13.94, 11.58], [6.27, 11.09, 1.52], [13.28, 8.13, 4.99], [3.92, 5.86, 1.08], [7.14, 6.32, 2.44], [1.34, 2.02, 9.13], [10.31, 3.27, 1.27], [7.55, 4.78, 9.05], [10.35, 9.44, 3.11], [9.98, 4.96, 12.37]]}}, "density": {"method": "The volume that VASP's r²SCAN+rVV10 gave after the learned potential's quench.", "known_error": "It was about 4% under the measured density in 32 chalcogenide glasses and films.", "g_per_cm3": 4.37}, "thermal_conductivity": {"method": "Calculated by the harmonic theory of Allen and Feldman, in r²SCAN+rVV10 without spin, by our plane-wave PAW DFT code. That relaxed the cell's atoms again at its volume, to 0.003 eV/Å, and found its force constants by perturbation theory, at 300 eV and Γ. They were interpolated to 4×4×4 wavevectors, with the long-ranged forces of the Born charges. A mode's diffusivity sums its couplings to the others by the heat flux, and we gave that sum's delta function a Gaussian's standard deviation of 0.37 meV, which is four spacings of the lower half of the modes. The modes have Bose–Einstein statistics, and the structure is frozen at every temperature. Anharmonicity, the long free paths of sound waves, any electrons' heat and a film's interfaces are left out.", "known_error": "It usually reads low, and it failed its check on changes. For about 35 chalcogenide glasses and films at room temperature, it gave a median of about 0.75 of the measured value, and 0.6 to 1.15 for eight in ten. Most bulk selenides read about 0.7, as did Ge₂Sb₂Te₅, the best-measured film, while one laboratory's films and two Te-rich glasses mostly read high. It followed the changes among bulk Ge–Ga–Se glasses, but among like tellurides it did worse than assuming none. Other temperatures are unchecked, and many such glasses soften or crystallise below 600 K.", "at_300_k_w_per_m_k": 0.134, "along_x_y_and_z_at_300_k_w_per_m_k": [0.13, 0.124, 0.149], "by_temperature_w_per_m_k": {"100 K": 0.124, "150 K": 0.13, "200 K": 0.132, "250 K": 0.134, "300 K": 0.134, "400 K": 0.135, "500 K": 0.135, "600 K": 0.135}}, "dielectric_response": {"method": "Perturbation theory in r²SCAN+rVV10 by our DFT code, on one shifted k-point, with the ions' part from the harmonic modes at Γ. One soft mode can dominate that part in a cell.", "known_error": "These weren't checked against measurements, and defect levels in a quenched cell's gap can inflate them. In 99 chalcogenide cells the electronic constant was a median 6% above that of a method in VASP, and the static one 9%.", "electronic_dielectric_constant": 7.84, "static_dielectric_constant": 11.6, "mean_born_charges_e": {"Ge": 2.48, "In": 2.8, "Se": -0.36}}, "run_times": ["r²SCAN+rVV10 relaxation, perturbation theory with a field and Allen–Feldman sums in our DFT code (97 atoms): 922 s on 16 vCPUs (AMD EPYC)."]}